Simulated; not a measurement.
{"formula": "ScPt5Ga", "space_group": "P4/mmm", "property": "electric field gradients and quadrupole couplings", "method": {"name": "r²SCAN", "program": "dft", "known_error": "These runs use's own PAW data, which differ from the ground state's."}, "notes": ["The gradients are for atoms at rest. Vzz is the tensor's principal value of largest size. A coupling is the size of eQVzz/h, for the isotope's tabulated quadrupole moment Q (Stone, IAEA, INDC(NDS)-0833, 2021). A site's number counts its element's sites in the structure's order.", "Spin–orbit coupling is left out, which can move the gradients at and beside Pt. In our tests it moved some heavy elements' by next to nothing, and Bi's in Bi₂Se₃ by over half."], "caution": "Some of these results are doubtful; see the notes after them.", "structure": {"cell": {"a": 3.96, "c": 7.204}, "sites": [["Sc", "1a", 0, 0, 0], ["Pt", "1c", 0.5, 0.5, 0], ["Pt", "4i", 0, 0.5, 0.2799], ["Ga", "1d", 0.5, 0.5, 0.5]], "relaxed_in": "r²SCAN", "starting_structure": "a calculated one from the Alexandria database"}, "values": {"sites": {"Sc": {"Vzz_1e21_V_per_m2": -1.04, "asymmetry": 0.0, "isotope": "45Sc", "quadrupole_coupling_size_MHz": 5.54, "highest_NQR_line_MHz": 1.19}, "Pt1": {"Vzz_1e21_V_per_m2": -17.4, "asymmetry": 0.0, "Vzz_axis": "along c"}, "Pt2": {"Vzz_1e21_V_per_m2": -8.47, "asymmetry": 0.55, "Vzz_axis": "at right angles to c"}, "Ga": {"Vzz_1e21_V_per_m2": 0.33, "asymmetry": 0.0, "isotope": "69Ga", "quadrupole_coupling_size_MHz": 1.35, "highest_NQR_line_MHz": 0.676}}}, "ground_state": {"method": "r²SCAN", "program": "dft", "energy_above_hull_meV_per_atom": 33, "magnetic_order": "none"}, "notes_on_the_results": {"notes": ["By Löwdin's projections in the DFT code, Pt1's d orbitals hold 9.03 electrons, and dxy + dx²−y² − (dxz + dyz)/2 − dz² is +0.06, with z along the axis of Vzz; Pt2's d orbitals hold 9.01 electrons, and dxy + dx²−y² − (dxz + dyz)/2 − dz² is +0.11, with z along the axis of Vzz. These counts move charge from anions to cations, so they compare only between sites with like neighbours, and to about 0.03 electron. A positive imbalance makes Vzz more positive, but uneven p orbitals, which aren't counted, often outweigh it.", "The gradient at Pt1 and Pt2 is what is left of large parts that cancel.", "At Sc and Ga, a coarser mesh of k-points may change the gradient by up to a quarter, or by 0.04 × 10²¹ V/m² where it is small.", "We haven't compared a gradient at Pt1 and Pt2 with measurement, so the known error doesn't cover it."]}, "run_times": {"this_property": ["r²SCAN single point with electric field gradients (7 atoms, 3,468 k-points): 3.2 min on 4 vCPUs (Intel Xeon).", "r²SCAN single point with electric field gradients on a coarser k-mesh as a check (7 atoms, 1,536 k-points): 18 s on 4 vCPUs (Intel Xeon).", "r²SCAN single point (7 atoms, 810 k-points): 13 s on 4 vCPUs (AMD EPYC).", "Together these used 15 vCPU-minutes."]}}